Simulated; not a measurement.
{"formula": "Hf2Ir2Au", "space_group": "P4/mbm", "property": "orbital make-up of the electronic states", "method": {"name": "r²SCAN, with Löwdin's projections of the states", "program": "our DFT code", "known_error": "In our tests on 61 crystals, our DFT code and VASP agreed within 0.05 eV on a centre and 1 point on a share nine times in ten, but another choice of orbitals often changes a share by 10 to 60% of itself, and typically moves a centre by 0.1 eV, or by 0.3 for an early metal's d and 0.7 for a metal's p."}, "notes": ["Our DFT code projects the states on free atoms' orbitals, made orthogonal by Löwdin's method, and our own script averages over energy, so counts and shares are approximate.", "A shell's centre is the mean energy of the middle 80% of its filled states, over all its element's atoms, and its marks are the means around their 10% and 90% points. Its count includes its share of the bonds, so a formally empty shell has one too.", "Energies are from the Fermi level, and states are counted down to −12 eV, or −17 for Hf 5d. A shell may have gaps between its marks, so its centre is a mean and needn't be a level. Weight in a distant band can pull a mark far out, and the centre too.", "Densities of states are of both spins, and are converged to about 5%, except beside narrow peaks and in dips. Those at the Fermi level are averaged over about 0.1 eV, so beside a steep edge they take in its tail.", "The rest of the states lies in shells that aren't named, such as most elements' outer s, or in no orbital, as between the atoms. Most metals' empty p shells aren't projected on, so their neighbours' counts and shares take in part of that weight.", "These states are calculated without spin–orbit coupling, which would split Au 5d, Hf 5d and Ir 5d."], "values": {"filled_shells": {"Hf 5d": {"electrons_per_atom": 3.0, "centre_eV": -3.19, "lower_mark_eV": -5.7, "upper_mark_eV": -0.5}, "Ir 5d": {"electrons_per_atom": 8.0, "centre_eV": -3.12, "lower_mark_eV": -5.2, "upper_mark_eV": -1.6}, "Au 5d": {"electrons_per_atom": 9.6, "centre_eV": -4.62, "lower_mark_eV": -5.7, "upper_mark_eV": -2.6}}, "states_at_the_fermi_level_per_eV_per_atom": 0.52, "mean_states_per_eV_per_atom_in_ranges_from_the_fermi_level": {"−1.5 to 0 eV": 0.47, "−0.3 to 0 eV": 0.48, "0 to 0.3 eV": 0.45, "0 to 1.5 eV": 0.48}, "shares_at_the_fermi_level_percent": {"Hf 5d": 55, "Ir 5d": 22, "Au 5d": 2, "the rest": 20}, "states_at_the_fermi_level_per_eV_per_atom_of_its_element": {"Hf 5d": 0.72, "Ir 5d": 0.28, "Au 5d": 0.059}}, "structure": {"cell": {"a": 7.596, "c": 3.122}, "sites": [["Hf", "4g", 0.1607, 0.6607, 0], ["Ir", "4h", 0.3633, 0.8633, 0.5], ["Au", "2b", 0, 0, 0.5]], "relaxed_in": "r²SCAN", "starting_structure": "a calculated one from the Alexandria database"}, "ground_state": {"method": "r²SCAN", "program": "our DFT code", "energy_above_hull_meV_per_atom": 75, "magnetic_order": "none"}, "notes_on_the_results": {"notes": ["Within 1.5 eV of the Fermi level the density of states, per eV and atom and averaged over about 0.1 eV, is highest (0.64) at +0.70 eV. Within 1.5 eV of the Fermi level it is lowest (0.35) at −0.50 eV."]}, "run_times": {"this_property": ["Our DFT code, r²SCAN single point with density of states (10 atoms, 275 k-points, 1,701-point k-mesh for the density of states): 34 s on 16 vCPUs (Intel Xeon)."]}}